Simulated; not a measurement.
{"formula": "Y2Ru2O7", "space_group": "Fd-3m", "property": "thermal expansion", "method": {"name": "the quasi-harmonic approximation to first order (Grüneisen's relation), by finite displacements in r²SCAN", "program": "The DFT code for the forces and stresses, with our own scripts for the phonons and their sums", "known_error": "In our test of r²SCAN on 31 insulators without moments, mostly simple and all bonded in three dimensions, the mean coefficient near 300 K was typically 9% from the measured one, and nine in ten were within 20%."}, "notes": ["The phonons are frozen waves at one special wavevector, in a supercell of 44 atoms, with the crystal pulled and pushed by up to 0.8%.", "The modes and the stiffness are kept as at 0 K, so above 300 K a real crystal's coefficient usually rises further than these do.", "The full quasi-harmonic approximation, which lets the crystal soften as it swells and here, as a simplification, takes each frequency as a straight line in the strain, is no surer than the first order.", "In our test, a finer set of wavevectors typically moved the Grüneisen parameter of a group of modes by under 0.1, but by up to 0.4, and its mean frequency by up to 6%.", "The listed modes are at the volume of 0 K, and their Grüneisen parameters are for pressure from all sides. A single mode's is less sure than a group's, above all at a low frequency.", "Left out are defects, melting and other changes of phase, and any anharmonicity beyond the modes' shift with strain.", "The spins are held in their order of 0 K at every temperature, so the change of volume as that order is lost, as in Invar, is left out too, as is their heat capacity.", "A mean coefficient is over the directions, and at one temperature unless a range is named. The bulk moduli are Reuss's bound. Those at 0 and 300 K are the static lattice's at those temperatures' volumes, so they have only the softening that comes from swelling. The modes are grouped by frequency, and their Grüneisen parameters are weighted by heat capacity. Those, the thermal pressures and any compliances are at the volume of 0 K with zero-point motion, and the mean coefficient is the thermal pressure over three times the modulus there.", "The remaining notes are on the crystal's structure and ground state.", "r²SCAN can choose the wrong magnetic order, or give one to a crystal that really has none."], "caution": "The crystal's structure or ground state is in some doubt; see the notes after the results.", "structure": {"origin_choice": 2, "cell": {"a": 10.148}, "sites": [["Y", "16c", 0, 0, 0], ["Ru", "16d", 0.5, 0.5, 0.5], ["O", "8a", 0.125, 0.125, 0.125], ["O", "48f", 0.4138, 0.125, 0.125]], "relaxed_in": "r²SCAN", "starting_structure": "a calculated one from the Materials Project"}, "values": {"mean_linear_expansion_at_300_K_1e-6_per_K": 7.6, "mean_linear_expansion_by_temperature_1e-6_per_K": {"100 K": 3.4, "200 K": 6.1, "300 K": 7.6, "400 K": 8.3, "500 K": 8.7, "700 K": 9.1, "1000 K": 9.3, "1300 K": 9.4}, "mean_linear_expansion_from_300_to_1000_K_1e-6_per_K": 8.9, "fully_quasi_harmonic_expansion_at_300_K_1e-6_per_K": 7.9, "mean_gruneisen_parameter_at_300_K": 1.71, "mean_frequency_by_third_of_the_modes_cm-1": {"lowest": 159, "middle": 339, "highest": 554}, "gruneisen_parameter_by_third_of_the_modes": {"lowest": 2.1, "middle": 1.4, "highest": 1.6}, "part_of_mean_expansion_by_third_of_the_modes_1e-6_per_K": {"lowest": 3.7, "middle": 2.2, "highest": 1.7}, "thermal_pressure_at_300_K_MPa_per_K": 4.6, "zero_point_swelling_percent_of_volume": 0.67, "volume_at_300_K_Å3_per_atom": 12.0, "density_at_300_K_g_per_cm3": 6.19, "static_bulk_modulus_GPa": 208, "bulk_modulus_at_0_K_GPa": 203, "bulk_modulus_at_300_K_GPa": 200, "heat_capacity_at_constant_pressure_at_300_K_J_per_K_mol_atoms": 19.7, "specific_heat_at_300_K_J_per_g_K": 0.439, "electrons_part_of_heat_capacity_J_per_K_mol_atoms": 0.1, "calculated_wavevectors": [{"at": "X", "modes_as_cm-1_and_gruneisen_parameter": [[91, 4.5], [92, 4.4], [108, 2.6], [108, 2.6], [109, 1.7], [110, 1.3], [121, 2.3], [122, 2.2], [150, 2.9], [150, 2.9], [177, 0.99], [179, 0.86], [184, 2.77], [186, 2.77], [190, 0.48], [197, 1.35], [197, 1.35], [198, 1.93], [199, 1.4], [199, 1.4], [208, 0.63], [214, 1.77], [245, 1.75], [245, 1.75], [269, 1.07], [269, 1.07], [288, 1.27], [288, 1.27], [298, 1.53], [298, 1.53], [305, 1.72], [316, 1.65], [329, 1.43], [334, 1.14], [351, 1.29], [364, 1.42], [378, 1.54], [393, 1.63], [393, 1.25], [393, 1.25], [421, 1.44], [424, 1.41], [424, 1.41], [431, 1.51], [431, 0.91], [431, 0.91], [454, 1.45], [454, 1.45], [459, 1.57], [470, 1.51], [505, 2.17], [531, 2.19], [554, 1.52], [561, 1.41], [565, 1.65], [565, 1.65], [571, 1.62], [579, 1.49], [579, 1.49], [590, 1.67], [606, 1.82], [621, 1.79], [634, 1.63], [634, 1.63], [688, 1.55], [697, 1.53]]}]}, "ground_state": {"method": "r²SCAN", "program": "dft", "energy_above_hull_meV_per_atom": 0, "magnetic_order": "antiferromagnetic", "kind_of_order_is_decided_in_this_method": false}, "notes_on_the_results": {"notes": ["The wavevectors were chosen by the learned potential PET-OMat, which gives 8.9 × 10⁻⁶/K for the mean coefficient at 300 K, on a structure that the potential relaxed and DFT didn't. In our tests on smaller cells such a set typically missed a denser one's mean coefficient by 1%, and one time in ten by 4%.", "No mode at these wavevectors has a negative Grüneisen parameter.", "In DFT the crystal has no imaginary mode at the wavevectors that were calculated for these numbers, near the volume that zero-point motion gives it. The electrons are smeared by 0.25 eV, which can hide an instability that comes from states near the Fermi level. The crystal is stable throughout the zone in the learned potential PET-OMat, on a structure that the potential relaxed and DFT didn't.", "A separate calculation of its harmonic spectrum, by frozen waves, found no imaginary mode at its own wavevectors.", "The remaining notes are on the crystal's structure and ground state.", "The magnetic order is undecided, since the states that were compared may fill their orbitals differently.", "In its magnetic order, a distortion shifts atoms by up to 0.01 Å, which is averaged out in the structure that is given.", "Without a U, the gap in r²SCAN of a compound with moments on an open d shell can be several times too narrow.", "The ground state leaves out spin–orbit coupling, which is strong on Ru, and can change or remove the moments, and with them the order and any gap."]}, "run_times": {"this_property": ["The learned potential PET-OMat, relaxation, and quasi-harmonic phonons in supercells (22-atom unit cell): 85 s on 4 vCPUs (AMD EPYC).", "r²SCAN single point, 38 runs (44 atoms, spin-polarised): from 24 s (72 k-points, 540 eV cutoff) to 3.3 min (60 k-points) on 16 vCPUs, summing to 54 min.", "Together these used 15 vCPU-hours."]}}